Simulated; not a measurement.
{"formula": "Al2O3", "space_group": "R-3c", "property": "sound speeds, the Debye temperature, and rough estimates of the thermal conductivity", "method": {"name": "Christoffel's equation for sound, starting from the crystal as relaxed in r²SCAN+rVV10", "program": "dft", "run_in": "r²SCAN+rVV10", "by_quantity": ["Debye temperature, longitudinal speed of sound, transverse speed of sound: r²SCAN+rVV10, from the elastic constants"], "in_general": "The elastic constants, from strained cells in the ground state's own method, give the speeds and the Debye temperature. Cahill's model gives the conductivity of a glass, and Slack's formula a rough one for the crystal, with no scattering calculated and the anharmonicity guessed from Poisson's ratio. In our test on 51 measured crystals, with r²SCAN's elastic constants, Slack's was typically off by a factor of 2.6, either way. The ground state's own program gives the stresses. Our own scripts fit the elastic constants to them, and apply the published formulas."}, "values": {"longitudinal_sound_speed_of_a_polycrystal_in_km/s": 10.97, "shear_sound_speed_of_a_polycrystal_in_km/s": 6.45, "Debye_mean_of_the_sound_speeds_in_km/s": 7.14, "highest_sound_speed_in_any_direction_in_km/s": 11.34, "lowest_sound_speed_in_any_direction_in_km/s": 5.88, "acoustic_impedance_of_a_polycrystal_in_MRayl": 43.9, "Debye_temperature_from_the_elastic_constants_in_K": 1043, "least_lattice_thermal_conductivity_at_300_K_by_Cahill's_model_in_W/(m_K)": 1.8, "lattice_thermal_conductivity_at_300_K_by_Slack's_formula_in_W/(m_K)": 53.3}, "structure": {"cell": {"a": 4.752, "c": 12.972}, "sites": [["Al", "12c", 0, 0, 0.148], ["O", "18e", 0.3064, 0, 0.25]], "relaxed_in": "r²SCAN+rVV10", "starting_structure": "a measured one from the Crystallography Open Database"}, "notes_on_the_results": {"notes": ["Sound, from the elastic constants by the DFT code's r²SCAN+rVV10: in a polycrystal 10.97 km/s lengthwise and 6.45 in shear, from a bulk modulus of 260 GPa, a shear modulus of 167 GPa and a density of 4.00 g/cm³. Its acoustic impedance is 43.9 MRayl.", "The three waves' speeds in km/s are 11.22, 6.78 and 5.88 along a; 11.26, 6.18 and 6.18 along c. Over all directions they range from 5.88 to 11.34.", "Debye temperature: 1043 K, from a mean speed of 7.14 km/s, which is over the single crystal's directions and weights the slowest waves most.", "Cahill's model gives 1.80 W/(m K) at 300 K for the conductivity that its lattice would have as a glass, which is roughly the least that it could have.", "Slack's formula gives 53 W/(m K) at 300 K, for 10 atoms in the primitive cell and a Grüneisen parameter of 1.43, which is only guessed from Poisson's ratio, 0.24. No scattering of phonons was calculated."]}, "run_times": {"this_calculation": ["r²SCAN+rVV10 relaxation in a fixed cell for the elastic constants, 4 runs (10 atoms, 6×6×6 k-mesh): from 10 s (4 steps) to 35 s (5 steps) on 16 vCPUs (Intel Xeon), summing to 69 s."]}}